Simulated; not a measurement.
{"formula": "Ba3GaSb3", "space_group": "Cmce", "property": "Bader charges", "method": {"name": "r²SCAN+rVV10, with Bader's analysis of the density", "program": "our DFT code", "known_error": "In our tests on over 100 crystals, our DFT code's and VASP's mean charges of an element differed by 0.01 e in the median, and by about 0.3 e at most, in perchlorates, where our DFT code's match a calculation with all the electrons."}, "notes": ["Sites are numbered by element in the order of the structure's list, and are given only where an element's atoms differ by 0.05 e or more.", "A Bader charge is not an oxidation state: in a salt it's usually smaller, and in an alloy it also counts how the atoms share the space.", "Our own script averages the atoms' charges, and gives any maximum of the density on a bond between two like atoms of a non-metal or metalloid to those atoms.", "The values leave out spin–orbit coupling.", "The remaining notes are on the crystal's structure and ground state.", "The ground state's band edges weren't searched for again with spin–orbit coupling, so its gap with that may be too wide. The ground state's two gaps alone don't show whether spin–orbit coupling has inverted the bands.", "With spin–orbit coupling a gap in r²SCAN+rVV10 is usually too narrow, unless the bands are inverted, so it needn't be nearer the real one than the gap without."], "caution": "The crystal's structure or ground state is in some doubt; see the notes after the results.", "values": {"mean_charges_e": {"Ba": 1.32, "Ga": 0.15, "Sb": -1.37}, "charges_of_unlike_sites_e": {"Sb1": -1.19, "Sb2": -1.46}, "mean_basin_volumes_Å3": {"Ba": 31.0, "Ga": 18.9, "Sb": 52.0}}, "structure": {"cell": {"a": 21.174, "b": 7.173, "c": 14.106}, "sites": [["Ba", "8f", 0, 0.192, 0.1448], ["Ba", "16g", 0.1734, 0.1996, 0.8719], ["Ga", "8d", 0.4135, 0, 0], ["Sb", "8f", 0, 0.2018, 0.3975], ["Sb", "16g", 0.1597, 0.2033, 0.6205]], "relaxed_in": "r²SCAN+rVV10", "starting_structure": "a calculated one from the Alexandria database"}, "ground_state": {"method": "r²SCAN+rVV10", "program": "our DFT code", "energy_above_hull_meV_per_atom": 0, "magnetic_order": "none"}, "notes_on_the_results": {"notes": ["The remaining notes are on the crystal's structure and ground state.", "In r²SCAN+rVV10, a gap as narrow as this crystal's is often half the real one, or less."]}, "run_times": {"this_property": ["Our DFT code, r²SCAN+rVV10 single point with Bader charges (28 atoms, 48 k-points): 58 s on 16 vCPUs (Intel Xeon)."]}}